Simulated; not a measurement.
{"formula": "SrCaAg2P2", "space_group": "P-3m1", "property": "refractive index and optical absorption", "method": {"name": "r²SCAN by independent particles, moved to HSE06's gap, without excitons, local fields, phonons or spin–orbit coupling", "program": "dft", "known_error": "In our tests on 54 crystals with direct gaps over 1.2 eV, it missed the refractive index measured below the gap by 3% on average, while Abbe numbers were about a quarter too high, and absorption near the edge was often only half the measured."}, "notes": ["The onsets share the error of HSE06's gap. In our tests on 80 compounds of Cu or Ag, HSE06 missed the measured gap by 0.35 eV on average, and was usually too narrow."], "caution": "Some of these results are doubtful; see the notes after them.", "structure": {"cell": {"a": 4.366, "c": 8.008}, "sites": [["Sr", "1a", 0, 0, 0], ["Ca", "1b", 0, 0, 0.5], ["Ag", "2d", "1/3", "2/3", 0.2678], ["P", "2d", "1/3", "2/3", 0.7399]], "relaxed_in": "r²SCAN", "starting_structure": "a calculated one from the Open Quantum Materials Database"}, "values": {"refractive_index_at_long_wavelengths": 3.29, "electronic_permittivity": 10.8, "refractive_index_at_589_nm": 3.89, "refractive_index_at_589_nm_by_polarisation": {"across c": 4.02, "along c": 3.64}, "birefringence_at_long_wavelengths": 0.478, "birefringence_at_589_nm": 0.378, "abbe_number": null, "onset_of_direct_absorption_at_1_per_μm_eV": 0.94, "onset_above_band_gap_eV": 0.08, "onset_of_direct_absorption_at_10_per_μm_eV": 2.21, "direct_absorption_at_589_nm_per_μm": 8.1, "efficiency_of_an_ideal_solar_cell_0.5_μm_thick_by_direct_absorption_percent": 25.7}, "ground_state": {"method": "r²SCAN", "program": "dft", "energy_above_hull_meV_per_atom": 11, "magnetic_order": "none"}, "notes_on_the_results": {"notes": ["Every transition is moved up by 0.29 eV, which makes the least direct gap 0.90 eV, as in HSE06. The band gap in HSE06 is 0.85 eV, and without phonons nothing is absorbed between the two.", "The transition across r²SCAN's least direct gap, at Γ, is allowed: its Kane energy 2|p|²/m is 6.36 eV, as a mean over polarisations (9.5 across c and 0.00 along c). That is summed over the 2 transitions within about 0.03 eV of the lowest.", "Some polarisation reaches 1 per μm at 0.92 eV, and at 2.37 eV all of them do, a spread of 1.46 eV. By axis, it is first reached at 0.92 eV across c and 2.37 eV along c.", "Up to 8 eV, the mean ε₂, smoothed, has a peak of 22 at 3.1 eV.", "Light of 589 nm lies above the direct gap, so the index there is the real part of a complex one, which we haven't tested and which can change fast with the wavelength. The mean index rises by 0.6639 from 656 to 486 nm, for an Abbe number of 4.4, which doesn't count, since the crystal absorbs at or near those wavelengths.", "Sunlight (AM1.5G) offers 52.3 mA/cm² above the band gap of 0.85 eV, of which a film 500 nm thick on a mirror, with no reflection at its front, absorbs 49.5. With only the radiative loss of a perfect absorber with that gap, a film's efficiency would be 25.7%.", "The remaining notes are on the crystal's structure and ground state.", "At its size, the gap in r²SCAN is typically 20 to 40% too narrow, by our tests, and can be under half the real one."]}, "run_times": {"this_property": ["HSE06 single point (6 atoms, 144 k-points): 12 s on 16 vCPUs (AMD EPYC).", "r²SCAN single point with independent-particle optics, 2 runs (6 atoms, 288 k-points): 9 s (1 k-point for the optics, 20 empty bands) and 2.1 min (36 empty bands) on 4 vCPUs (AMD EPYC).", "Together these used 12 vCPU-minutes."]}}